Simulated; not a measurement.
{"formula": "SrPtBi2", "space_group": "Cmmm", "property": "plasma frequency and Fermi velocity", "method": {"name": "r²SCAN+rVV10", "program": "The DFT code and BoltzTraP2 26.3.1", "known_error": "In our tests on 28 metals, its plasma frequencies missed the measured ones by 13% in the median and were mostly too high, most of all in the magnets Fe and FeSn, at 1.7 and 2.6 times the measured."}, "notes": ["BoltzTraP2 interpolated the bands from 738 irreducible k-points. The sums over the Fermi surface are at 300 K, without spin–orbit coupling. The plasma frequency is Drude's, unscreened. All electrons are taken to have one mean free path λ, which isn't calculated. Correlations that make electrons heavier are left out."], "structure": {"cell": {"a": 6.211, "b": 8.712, "c": 4.322}, "sites": [["Sr", "2a", 0, 0, 0], ["Pt", "2b", 0.5, 0, 0], ["Bi", "4j", 0, 0.3046, 0.5]], "relaxed_in": "r²SCAN+rVV10", "starting_structure": "a calculated one from the Alexandria database"}, "values": {"plasma_frequency_eV": 2.93, "rms_fermi_velocity_1e5_m_per_s": 7.32, "resistivity_times_mean_free_path_1e-16_ohm_m2": 45.6, "lowest_plasma_frequency_eV": 2.66, "highest_plasma_frequency_eV": 3.35, "resistivity_times_mean_free_path_along_best_axis_1e-16_ohm_m2": 37.0, "resistivity_times_mean_free_path_along_worst_axis_1e-16_ohm_m2": 53.1}, "ground_state": {"method": "r²SCAN+rVV10", "program": "dft", "energy_above_hull_meV_per_atom": 41, "magnetic_order": "none"}, "notes_on_the_results": {"notes": ["The plasma frequency is 3.35 eV along a, 2.74 along b and 2.66 along c, with a root mean square of 2.93. On their own k-mesh, these sums have 0.18 states per eV and atom at the Fermi level.", "The resistivity times λ is 37.0 × 10⁻¹⁶ Ω m² along a, 50.0 along b and 53.1 along c, with a harmonic mean of 45.6.", "The remaining notes are on the crystal's structure and ground state.", "Another structure of this formula, one from OQMD in space group Pnma, lies 28 meV per atom below the crystal.", "Spin–orbit coupling takes the ground state's density of states at the Fermi level from 0.17 to 0.21 per eV per atom."]}, "run_times": {"this_property": ["r²SCAN+rVV10 single point with band energies (4 atoms, 420 k-points, bands at 115 k-points): 13 s on 4 vCPUs (AMD EPYC).", "r²SCAN+rVV10 single point with band energies, 4 runs (4 atoms, 420 k-points): from 7 s (bands at 301 k-points) to 10 s (bands at 320 k-points) on 16 vCPUs (AMD EPYC), summing to 35 s.", "BoltzTraP2, band interpolation and Boltzmann transport, 3 runs (4 atoms, 3 bands): from 10 s (115 irreducible k-points) to 11 s (301 irreducible k-points) on 4 vCPUs (Intel Xeon), summing to 31 s.", "Together these used 12 vCPU-minutes."]}}